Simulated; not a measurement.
{"material": "amorphous In₆₅Ga₂₀Al₁₅ oxide", "family": "amorphous oxide semiconductors", "design": {"base": "In", "second": "Al", "second_percent": 15, "third": "Ga", "third_percent": 20, "fourth": null, "fourth_percent": 0}, "nominal_atomic_percent": {"Al": 6.0, "Ga": 8.0, "In": 26.0, "O": 60.0}, "method": "One cell of this glass, which learned potentials quenched from the melt and DFT then relaxed. One cell's values scatter about the glass's. Springs kept the hot anions from pairing. So fast a quench leaves more disorder than a real glass has, and the composition may really crystallise or unmix. VASP then calculated the cells in r²SCAN+rVV10 at one k-point, without spin. A cell counts as relaxed if no force is over 0.15 eV/Å. A learned potential proposes how the ions follow a strain or a field, and directions in which it slides are pinned. That can leave one cell's modulus a fifth too high. The moduli are Voigt's averages, an upper bound. Neighbours are counted within 1.32 times the cation's usual distance to its three nearest anions, and their means are over the cations. The mean bond length averages each kind of bond's median. The formation energy is from the elements' crystals and molecules, whose runs had their own cutoff and k-meshes, with no correction. The electrons' responses are plain r²SCAN's. ε∞ is from our DFT code, by perturbation theory on a 3×3×3 mesh, with the cells as VASP had relaxed them. The ions' part of κ is VASP's, with Born charges from a finite field at one k-point. The spectrum is VASP's, of independent electrons on a 3×3×3 mesh, with the empty bands raised by HSE06's shift. Tauc's line is fitted where α is 30,000 to 200,000 per cm, and no gap is given where it ends well below the cells' lowest transitions. The index is at 633 nm, from our DFT code's ε∞, with that spectrum's dispersion.", "check_against_measurements": {"summary": "Against measurements on dense films and bulk glasses of oxides and oxynitrides, this method's mean error, and its root-mean-square error in a change, were: density 1% low and 5% (45 cases); Young's modulus 18% low and 21% (29 cases); index 1% high and 3% (34 cases); dielectric constant κ 3% low and 37% (76 cases); Tauc gap 13% low and 23% (31 cases, and 1 with no value). Over amorphous materials of all sorts, they were 1% high and 2% for 50 bond lengths, and 1% high and 13% for 53 coordination numbers. No formation energy or thermal conductivity was compared. Those cases had ε∞ from VASP's finite field at one k-point, so the index and κ with our DFT code's ε∞ haven't been compared with measurements.", "properties": {"density": {"bar": "met", "least_change_taken_as_resolved": "12%"}, "Young's modulus": {"bar": "missed, with an error in a change of 21% (23% among films), against a bar of 11% and 64% for predicting no change", "least_change_taken_as_resolved": "26%"}, "refractive index": {"bar": "missed, with an error in a change of 4.1% among films, against a bar of 3.5% and 19% for predicting no change", "least_change_taken_as_resolved": "7%"}, "dielectric constant κ": {"bar": "missed, with an error in a change of 37% (45% among films), against a bar of 15% and 90% for predicting no change", "least_change_taken_as_resolved": "57%"}, "mean bond length": {"bar": "missed, with an error in a change of 2.7% among films, against a bar of 2% and 22% for predicting no change", "least_change_taken_as_resolved": "4%"}, "mean coordination number": {"bar": "missed, with an error in a change of 13% (15% among films), against a bar of 10% and 69% for predicting no change", "least_change_taken_as_resolved": "17%"}}}, "atoms_in_the_cell": {"Al": 6, "Ga": 8, "In": 26, "O": 60}, "density_g_per_cm3": 6.185, "youngs_modulus_gpa": 121.25, "mean_coordination": 5.35, "mean_bond_length_angstrom": 2.069, "formation_energy_ev_per_atom": -2.055, "static_dielectric_constant": 13.705, "refractive_index": 2.054, "bulk_modulus_gpa": 95.095, "shear_modulus_gpa": 47.087, "electronic_dielectric_constant": 4.041, "hse06_gap_between_levels_at_gamma_ev": 2.726, "failures": [], "structure_from_the_learned_potential": {"cubic_cell_side_angstrom": 10.828, "positions_angstrom": {"Al": [[1.197, 8.588, 1.373], [6.147, 8.642, 0.633], [0.146, 1.873, 5.97], [4.198, 5.953, 0.961], [5.416, 7.353, 8.168], [7.795, 9.349, 3.147]], "Ga": [[3.307, 8.348, 10.181], [3.895, 9.546, 2.507], [2.79, 5.534, 8.898], [0.008, 3.756, 3.553], [2.736, 2.59, 7.101], [2.753, 10.348, 5.648], [7.427, 4.575, 5.18], [9.306, 3.268, 0.712]], "In": [[5.845, 1.793, 5.303], [0.128, 7.332, 9.721], [3.035, 1.897, 3.906], [8.509, 1.468, 3.169], [9.884, 10.651, 0.322], [5.169, 0.035, 8.077], [2.73, 0.502, 10.397], [4.51, 4.911, 6.05], [5.256, 8.603, 5.55], [6.736, 0.665, 0.508], [7.897, 5.428, 9.598], [6.048, 3.606, 2.611], [0.127, 10.061, 7.898], [10.695, 2.377, 9.11], [8.544, 10.801, 5.983], [7.992, 8.585, 8.717], [4.557, 3.1, 9.66], [10.369, 4.953, 7.002], [0.323, 9.843, 3.835], [6.194, 6.754, 3.189], [8.928, 7.36, 5.344], [2.028, 3.838, 1.102], [1.933, 6.298, 3.703], [9.336, 6.521, 2.076], [1.73, 7.504, 6.677], [7.343, 2.687, 8.176]], "O": [[3.505, 1.554, 8.433], [1.91, 7.405, 0.107], [0.961, 9.58, 5.854], [1.669, 3.072, 3.036], [6.05, 8.971, 7.622], [1.36, 8.549, 8.475], [0.792, 0.539, 9.673], [0.43, 10.236, 1.759], [7.317, 2.431, 1.459], [0.063, 6.623, 5.747], [5.003, 1.966, 3.323], [2.709, 5.922, 5.55], [9.095, 1.707, 10.453], [7.311, 8.033, 1.862], [3.023, 5.429, 2.159], [9.149, 3.766, 8.447], [9.247, 6.746, 8.753], [5.734, 5.361, 1.564], [9.871, 2.759, 2.375], [7.014, 0.967, 7.006], [6.373, 4.082, 9.4], [8.728, 5.021, 0.642], [6.6, 7.092, 9.447], [5.485, 10.059, 1.613], [0.195, 5.429, 2.864], [5.74, 5.009, 4.296], [8.336, 10.616, 1.834], [4.621, 0.115, 5.951], [7.474, 2.947, 4.237], [8.18, 5.897, 3.686], [4.501, 8.096, 3.518], [0.93, 3.029, 7.405], [1.529, 8.194, 3.068], [6.971, 9.657, 10.282], [6.335, 3.587, 6.501], [0.318, 3.569, 10.808], [8.4, 5.568, 6.355], [9.026, 9.005, 6.846], [9.733, 9.423, 9.514], [3.811, 2.944, 5.604], [10.107, 0.803, 4.635], [2.766, 9.611, 0.984], [3.471, 4.899, 10.511], [5.492, 6.643, 6.591], [3.773, 7.107, 8.766], [1.088, 5.836, 8.361], [10.02, 1.026, 7.267], [7.376, 0.012, 4.242], [2.859, 10.608, 3.731], [3.603, 4.192, 7.937], [3.366, 8.75, 6.328], [7.03, 8.275, 4.545], [3.937, 9.908, 9.481], [1.865, 1.269, 5.803], [9.398, 8.679, 3.696], [5.987, 1.438, 9.515], [4.669, 7.618, 0.545], [3.374, 2.276, 0.434], [10.384, 7.824, 0.898], [10.44, 3.449, 5.295]]}}, "structure_relaxed_by_dft": {"cubic_cell_side_angstrom": 10.779, "positions_angstrom": {"Al": [[1.168, 8.561, 1.371], [6.152, 8.499, 0.487], [0.142, 1.883, 5.931], [4.16, 5.917, 0.961], [5.39, 7.334, 8.189], [7.735, 9.302, 3.098]], "Ga": [[3.221, 8.305, 10.114], [3.883, 9.446, 2.463], [2.741, 5.487, 8.86], [10.766, 3.778, 3.534], [2.731, 2.568, 7.052], [2.759, 10.289, 5.623], [7.421, 4.551, 5.141], [9.225, 3.254, 0.691]], "In": [[5.84, 1.756, 5.253], [0.093, 7.308, 9.684], [3.035, 1.87, 3.861], [8.496, 1.457, 3.145], [9.815, 10.588, 0.315], [5.17, 0.044, 8.048], [2.733, 0.498, 10.35], [4.531, 4.871, 6.047], [5.242, 8.527, 5.535], [6.656, 0.653, 0.54], [7.811, 5.45, 9.604], [6.01, 3.585, 2.579], [0.186, 10.04, 7.862], [10.642, 2.37, 9.059], [8.509, 10.751, 5.953], [7.968, 8.597, 8.648], [4.52, 3.095, 9.639], [10.307, 4.926, 6.974], [0.333, 9.807, 3.823], [6.157, 6.709, 3.143], [8.9, 7.323, 5.308], [1.986, 3.828, 1.12], [1.966, 6.28, 3.709], [9.293, 6.54, 2.071], [1.74, 7.459, 6.679], [7.31, 2.687, 8.162]], "O": [[3.484, 1.527, 8.398], [1.858, 7.318, 0.144], [0.968, 9.517, 5.849], [1.654, 3.069, 3.058], [6.045, 8.924, 7.591], [1.417, 8.524, 8.501], [0.81, 0.545, 9.603], [0.426, 10.23, 1.757], [7.302, 2.445, 1.417], [0.086, 6.587, 5.709], [4.995, 1.917, 3.255], [2.739, 5.898, 5.559], [9.046, 1.688, 10.369], [7.296, 7.958, 1.803], [3.047, 5.365, 2.196], [9.097, 3.774, 8.437], [9.139, 6.751, 8.724], [5.723, 5.325, 1.506], [9.845, 2.749, 2.343], [6.994, 0.948, 7.002], [6.296, 4.134, 9.315], [8.698, 5.033, 0.649], [6.512, 7.181, 9.58], [5.486, 9.932, 1.583], [0.219, 5.442, 2.82], [5.712, 4.983, 4.266], [8.284, 10.566, 1.824], [4.614, 0.106, 5.923], [7.446, 2.919, 4.198], [8.157, 5.845, 3.673], [4.435, 7.996, 3.523], [0.921, 3.039, 7.348], [1.515, 8.159, 3.056], [6.988, 9.669, 10.21], [6.325, 3.548, 6.465], [0.31, 3.574, 10.739], [8.359, 5.557, 6.346], [9.007, 8.955, 6.786], [9.721, 9.39, 9.434], [3.817, 2.916, 5.552], [10.072, 0.801, 4.61], [2.721, 9.559, 0.951], [3.421, 4.864, 10.478], [5.525, 6.591, 6.629], [3.741, 7.051, 8.728], [1.038, 5.823, 8.326], [9.977, 1.035, 7.232], [7.324, 0.017, 4.222], [2.853, 10.532, 3.701], [3.573, 4.155, 7.902], [3.375, 8.7, 6.342], [6.99, 8.231, 4.491], [3.983, 9.851, 9.467], [1.851, 1.255, 5.771], [9.351, 8.644, 3.658], [5.949, 1.469, 9.497], [4.585, 7.585, 0.571], [3.352, 2.261, 0.472], [10.293, 7.87, 0.883], [10.332, 3.447, 5.269]]}}, "run_times": ["r²SCAN response to a field in our DFT code, 3 runs (100 atoms): 26 to 27 s each on one H100."]}